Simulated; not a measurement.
{"formula": "Pd5AuZn4", "space_group": "P4/mmm", "property": "electric field gradients and quadrupole couplings", "method": {"name": "r²SCAN", "program": "dft", "known_error": "In our tests on 74 crystals, 83 quadrupole couplings of various elements lay typically 10% from the measured ones, and within 25% four times in five, though small ones can be far off."}, "notes": ["Spin–orbit coupling is left out, which can move the gradients at and beside Au. In our tests it moved some heavy elements' by next to nothing, and Bi's in Bi₂Se₃ by over half."], "caution": "Some of these results are doubtful; see the notes after them.", "structure": {"cell": {"a": 2.916, "c": 16.891}, "sites": [["Pd", "1a", 0, 0, 0], ["Pd", "2g", 0, 0, 0.1942], ["Pd", "2g", 0, 0, 0.3838], ["Au", "1d", 0.5, 0.5, 0.5], ["Zn", "2h", 0.5, 0.5, 0.0974], ["Zn", "2h", 0.5, 0.5, 0.2921]], "relaxed_in": "r²SCAN", "starting_structure": "a calculated one from the Alexandria database"}, "values": {"sites": null}, "ground_state": {"method": "r²SCAN", "program": "dft", "energy_above_hull_meV_per_atom": 2, "magnetic_order": "none"}, "notes_on_the_results": {"notes": ["The gradients are for atoms at rest. Vzz is the tensor's principal value of largest size, in 10²¹ V/m², and η its asymmetry. C_Q is the size of eQVzz/h, for ¹⁹⁷Au, which has spin 3/2 and Q = +547 mb (Stone, IAEA, INDC(NDS)-0833, 2021). A site's number counts its element's sites in the structure's order. None is given as a value, since a gradient at Au didn't settle.", "The gradient at Au didn't settle, since its Vzz of about −0.17 changes by 0.20 on a coarser mesh of k-points.", "Vzz at other sites: Pd1 +3.36, Pd2 +3.07, Pd3 +2.67, Zn1 −1.66, Zn2 −0.89.", "At another element's site that isn't called unsure, a coarser mesh of k-points may change the gradient by up to a quarter, or by 0.04 × 10²¹ V/m² where it is small."]}, "run_times": {"this_property": ["r²SCAN single point with electric field gradients (10 atoms, 2,904 k-points, 800 eV cutoff): 51 s on 16 vCPUs (AMD EPYC).", "r²SCAN single point with electric field gradients (10 atoms, 1,296 k-points, 800 eV cutoff): 1.9 min on 4 vCPUs (AMD EPYC).", "Together these used 21 vCPU-minutes."]}}